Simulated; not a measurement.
{"formula": "Rb4Cd3Br10", "space_group": "I4/mmm", "property": "spin–orbit splittings at the band edges", "method": {"name": "r²SCAN with spin–orbit coupling", "program": "dft", "known_error": "In our tests on 11 semiconductors with no atom heavier than tellurium, r²SCAN's split-off energies were typically 5% under the measured ones (in Carrier and Wei, arXiv:cond-mat/0403409), while its gaps are usually too narrow, and its spin splittings have had only one test against measurement (Sakano et al., arXiv:1205.3005)."}, "notes": ["The bands, and so the gap, were made self-consistent with spin–orbit coupling, with no atom moved.", "The crystal has an inversion, which with time reversal keeps every level twofold, so no band's spins are split.", "Coordinates of k are in the reciprocal axes of the conventional cell.", "The remaining notes are on the crystal's structure and ground state.", "The gap of a halide in r²SCAN+rVV10 is typically 25 to 35% too narrow, by our tests."], "values": {"r²SCAN_gap_without_the_coupling_eV": 1.9, "r²SCAN_gap_with_the_coupling_eV": 1.8, "valence_top_at": "zone-boundary point k = (0.5, 0.5, 0)", "conduction_bottom_at": "Γ", "valence_spin_splitting_meV": 0, "valence_spin_splitting_coefficient_α_eV_Å": 0, "conduction_spin_splitting_meV": 0, "conduction_spin_splitting_coefficient_α_eV_Å": 0}, "structure": {"cell": {"a": 5.461, "c": 38.403}, "sites": [["Rb", "4e", 0, 0, 0.3019], ["Rb", "4e", 0, 0, 0.4321], ["Cd", "2a", 0, 0, 0], ["Cd", "4e", 0, 0, 0.1442], ["Br", "4c", 0, 0.5, 0], ["Br", "4e", 0, 0, 0.071], ["Br", "4e", 0, 0, 0.2139], ["Br", "8g", 0, 0.5, 0.1383]], "relaxed_in": "r²SCAN+rVV10", "starting_structure": "a calculated one from the Alexandria database"}, "ground_state": {"method": "r²SCAN+rVV10", "program": "dft", "energy_above_hull_meV_per_atom": 37, "magnetic_order": "none"}, "notes_on_the_results": {"notes": ["Without the coupling, neither edge is a threefold level that lies clear of the other bands, so no split-off energy is given."]}, "run_times": {"this_property": ["r²SCAN single point, 2 runs (17 atoms): 8 s (25 k-points) and 12 s (81 k-points) on 4 vCPUs (Intel Xeon).", "r²SCAN single point with band energies (17 atoms, 25 k-points, bands at 30 k-points): 5 s on 16 vCPUs (AMD EPYC).", "r²SCAN single point with band energies (17 atoms, 25 k-points, bands at 10 k-points): 12 s on 4 vCPUs (Intel Xeon).", "r²SCAN+SOC single point with band energies (17 atoms, 25 k-points, with a search for the band edges over many further k-points): 37 s on 16 vCPUs (Intel Xeon).", "Together these used 13 vCPU-minutes."]}}